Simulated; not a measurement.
{"subject": "Diffusion of Mg along the Σ9 (114)[1-10] symmetric tilt boundary of Cu (fcc)", "series": ["Solutes and the host's own atoms diffusing along the Σ9 (114)[1-10] symmetric tilt boundary of Cu (fcc), in which the moving element changes", "Diffusion of Mg along grain boundaries of Cu (fcc), in which the boundary changes", "Diffusion of Mg along the Σ9 (114)[1-10] symmetric tilt boundary of metals, in which the host changes"], "method": "Plane-wave PAW r²SCAN, at a cutoff of 450 eV, with no spin–orbit coupling, zero-point energy, tunnelling or entropy. The periodic cell has 216 sites and one defect, 10.1 Å from its images. Its size is fixed, as are the atoms at its second boundary, 11.5 Å away. The perfect crystal's cell has 108 sites, and meshes that are about as dense. A learned potential proposed the defect's forms and the hops between them, some of several atoms at once, within about 4.5 Å of the boundary. An optimiser of ours then relaxed on r²SCAN's forces the forms that might be lowest, and the forms and saddles of the lowest routes, aiming at 0.03 eV/Å, on 4 k-points and with a Gaussian smearing of 0.25 eV. Those runs had no spin. It passed by those of the host's hops that the potential, corrected by the case's DFT results, put about 0.3 eV or more under their route's top. Hops in which atoms pass from site to site in a ring round the cell were left out. Each relaxed hop was traced from end to end, in steps that move no atom by more than about 1 Å, so a short one may have no points but its ends and its top. No frequencies were calculated. Each energy is a single point on 24 k-points, with a search for lower electronic states, extrapolated from a smearing of 0.15 eV. There the program solves a few k-points and interpolates to the rest, and the search's trials take a coarser mesh. The other methods are such single points on r²SCAN's deciding structures, on 24 k-points, scaled to their own volume of Cu: PBEsol (360 eV, lengths × 0.9964) and RPBE (360 eV, lengths × 1.0269). Lengths, charges and moments are r²SCAN's. A route is a chain of hops that carries Mg on without end, at least partly along the named direction, and its migration barrier is its highest point over that defect's lowest form. A guest and its vacancy or extra atom travel together, within about half the cell's width, so routes on which they part are left out. Each activation energy counts from the lowest state in its own cell, so where the boundary binds the mover it can have a higher one than the crystal and still carry more. An activation energy adds the cost of forming that defect from the lowest state of Mg in the same cell, with the host's atoms taken from or given to the perfect crystal.", "known_errors": "In random cases without a gap, a second search, twice as hard and on another potential, changed the easiest direction's value by 0.03 eV on average (2% of the mean value), and by over 0.1 eV in 4 of 32, and the other direction's by 0.02 eV on average (1% of the mean value), and by over 0.1 eV in 3 of 32. In tests, mostly of metals' grain boundaries, a new search in a cell of about twice the area changed the easiest direction's value by 0.15 eV on average (8% of the mean value), and by over 0.1 eV in 7 of 12, and the other direction's by 0.13 eV on average (6% of the mean value), and by over 0.1 eV in 3 of 11. One ordered boundary or interface at 0 K isn't a real one, which is more disordered and has many routes.", "lab_check": "This sort missed its lab check, of activation energies in metals. Differences between guests in one metal were off by 0.41 eV, or 148% of their measured size. Differences between metals' self-diffusion were off by 0.50 eV, or 54% of their measured size. Most guests' measurements are of the triple product, which includes segregation, and were compared with the route's top over the guest in the perfect crystal. The median of three of our higher-energy boundaries stood for a polycrystal. Each was taken in its easiest direction, though a real polycrystal needs the harder ones too.", "clean_boundary": {"method": "r²SCAN", "crystal": "fcc", "sigma": 9, "disorientation_deg": 38.94, "energy_J_m2": 0.664, "excess_volume_A": 0.12, "work_of_separation_J_m2": 3.12, "roomiest_hole_radius_A": 1.9, "roomiest_hole_radius_in_the_bulk_A": 1.79, "repeat_in_coincidence_cells": 1, "found_by": "A search of 12,279 trials on interatomic potentials, ranked by the learned PET-MAD, varied the grains' slide, the boundary's number of atoms and its repeat, at the crystal's composition. r²SCAN relaxed the lowest candidates, and this is the lowest of those that ended soundly, or the simplest that ties with it."}, "doubts": ["Some of these results are doubtful; see the notes after them."], "in_the_perfect_crystal": [{"defect": "Mg on a site", "searched": {"PET-MAD": {"starts": 5, "forms": 1}, "r²SCAN": {"forms": 1}}, "forms": [{"form": "A", "Mg": {"neighbours_A": {"Cu": [2.58, 2.58, 2.58, 2.58, 2.58, 2.58, 2.58, 2.58, 2.58, 2.58, 2.58, 2.58]}, "next_atom_beyond_those_A": 3.57, "Voronoi_volume_A3": 12.2, "from_the_nearest_Cu_site_A": 0.0, "Bader_charge_e": 1.59}, "over_the_lowest_form_eV": {"r²SCAN": 0.0}}], "lowest_form_over_the_lowest_state_of_Mg_here_eV": {"r²SCAN": 0.0, "PBEsol": 0.0, "RPBE": 0.0}}, {"defect": "Mg in place of Cu, with one Cu vacancy", "searched": {"PET-MAD": {"starts": 20, "forms": 6, "paths": 9}, "r²SCAN": {"forms": 2, "paths": 2, "further_tops_looked_at": 1}}, "forms": [{"form": "A", "Mg": {"neighbours_A": {"Cu": [2.53, 2.53, 2.53, 2.53, 2.57, 2.57, 2.66, 2.66, 2.66, 2.66, 2.74]}, "next_atom_beyond_those_A": 3.36, "Voronoi_volume_A3": 13.7, "from_the_nearest_Cu_site_A": 0.22, "Bader_charge_e": 1.58}, "emptiest_Cu_site_before_it_was_emptied": {"neighbours_A": {"Cu": [2.53, 2.53, 2.53, 2.53, 2.53, 2.53, 2.53, 2.53, 2.53, 2.53, 2.53, 2.53]}, "next_atom_beyond_those_A": 3.58, "Voronoi_volume_A3": 11.4}, "nearest_atom_to_that_site_now_A": 2.31, "Mg_to_that_A": 2.31, "over_the_lowest_form_eV": {"r²SCAN": 0.0}}, {"form": "B", "Mg": {"neighbours_A": {"Cu": [2.57, 2.58, 2.58, 2.58, 2.58, 2.58, 2.58, 2.59, 2.59, 2.59, 2.59, 2.59]}, "next_atom_beyond_those_A": 3.55, "Voronoi_volume_A3": 12.2, "from_the_nearest_Cu_site_A": 0.02, "Bader_charge_e": 1.59}, "emptiest_Cu_site_before_it_was_emptied": {"neighbours_A": {"Cu": [2.53, 2.53, 2.53, 2.53, 2.53, 2.53, 2.53, 2.53, 2.53, 2.53, 2.53, 2.53]}, "next_atom_beyond_those_A": 3.58, "Voronoi_volume_A3": 11.4}, "nearest_atom_to_that_site_now_A": 2.46, "Mg_to_that_A": 4.36, "over_the_lowest_form_eV": {"r²SCAN": 0.14}}], "lowest_form_over_the_lowest_state_of_Mg_here_eV": {"r²SCAN": 1.02, "PBEsol": 1.09, "RPBE": 0.89}, "main_hops": [{"hop": 1, "between_forms": ["A", "A"], "atoms_that_move_A": [["Mg", 2.08]], "Mg_at_the_top": {"neighbours_A": {"Cu": [2.42, 2.42, 2.42, 2.42, 2.77, 2.77, 2.77, 2.77]}, "next_atom_beyond_those_A": 3.29, "Voronoi_volume_A3": 15.1, "Bader_charge_e": 1.58}, "top_over_its_two_ends_eV": {"r²SCAN": [0.35, 0.35]}, "top_over_the_lowest_form_eV": {"r²SCAN": 0.35}}, {"hop": 2, "between_forms": ["A", "B"], "atoms_that_move_A": [["Cu", 2.44]], "Cu_at_the_top": {"neighbours_A": {"Cu": [2.33, 2.34, 2.34, 2.34]}, "next_atom_beyond_those_A": 2.7, "Voronoi_volume_A3": 14.4, "Bader_charge_e": 0.04}, "top_over_its_two_ends_eV": {"r²SCAN": [0.77, 0.63]}, "top_over_the_lowest_form_eV": {"r²SCAN": 0.77}}], "lowest_route_in_any_direction": {"hops_in_a_repeat": 7, "repeat_A": 2.53, "highest_hop": 2, "migration_barrier_eV": {"r²SCAN": 0.77, "PBEsol": 0.79, "RPBE": 0.66}}}, {"defect": "Mg as an interstitial, or on a site beside an interstitial Cu atom", "not_calculated": "The learned potential put this defect's forms, and any routes that it found, over 1 eV above another's."}], "at_the_boundary": [{"defect": "Mg on a site", "searched": {"PET-MAD": {"starts": 27, "forms": 11}, "r²SCAN": {"forms": 1}}, "forms": [{"form": "A", "Mg": {"height_A": 1.99, "neighbours_A": {"Cu": [2.6, 2.61, 2.67, 2.68, 2.71, 2.71, 2.72, 2.73, 2.73, 2.73, 2.73, 2.74, 2.74]}, "next_atom_beyond_those_A": 3.62, "Voronoi_volume_A3": 13.6, "from_the_nearest_Cu_site_A": 0.03, "Bader_charge_e": 1.59}, "over_the_lowest_form_eV": {"r²SCAN": 0.0}}], "lowest_form_over_the_lowest_state_of_Mg_here_eV": {"r²SCAN": 0.0, "PBEsol": 0.0, "RPBE": 0.0}}, {"defect": "Mg in place of Cu, with one Cu vacancy", "searched": {"PET-MAD": {"starts": 275, "forms": 255, "paths": 481}, "r²SCAN": {"forms": 27, "paths": 19, "further_tops_looked_at": 8}}, "forms": [{"form": "A", "Mg": {"height_A": 1.97, "neighbours_A": {"Cu": [2.61, 2.61, 2.68, 2.71, 2.71, 2.72, 2.73, 2.73, 2.73, 2.74, 2.74, 2.74, 2.74]}, "next_atom_beyond_those_A": 3.61, "Voronoi_volume_A3": 13.7, "from_the_nearest_Cu_site_A": 0.05, "Bader_charge_e": 1.6}, "emptiest_Cu_site_before_it_was_emptied": {"height_A": 0.6, "neighbours_A": {"Cu": [2.43, 2.43, 2.44, 2.46, 2.47, 2.47, 2.53, 2.53, 2.53, 2.53, 2.74]}, "next_atom_beyond_those_A": 3.39, "Voronoi_volume_A3": 11.6}, "nearest_atom_to_that_site_now_A": 2.32, "Mg_to_that_A": 4.96, "over_the_lowest_form_eV": {"r²SCAN": 0.0}}, {"form": "B", "Mg": {"height_A": 1.99, "neighbours_A": {"Cu": [2.59, 2.61, 2.68, 2.7, 2.7, 2.71, 2.72, 2.72, 2.73, 2.73, 2.74, 2.75, 2.77]}, "next_atom_beyond_those_A": 3.59, "Voronoi_volume_A3": 13.6, "from_the_nearest_Cu_site_A": 0.07, "Bader_charge_e": 1.59}, "emptiest_Cu_site_before_it_was_emptied": {"height_A": 2.15, "neighbours_A": {"Cu": [2.44, 2.44, 2.45, 2.49, 2.49, 2.51, 2.51, 2.53, 2.53, 2.53, 2.53]}, "next_atom_beyond_those_A": 3.38, "Voronoi_volume_A3": 11.5}, "nearest_atom_to_that_site_now_A": 2.24, "Mg_to_that_A": 4.39, "over_the_lowest_form_eV": {"r²SCAN": 0.05}}, {"form": "C", "Mg": {"height_A": 1.98, "neighbours_A": {"Cu": [2.6, 2.61, 2.68, 2.68, 2.71, 2.71, 2.73, 2.73, 2.73, 2.73, 2.73, 2.74, 2.74]}, "next_atom_beyond_those_A": 3.62, "Voronoi_volume_A3": 13.6, "from_the_nearest_Cu_site_A": 0.04, "Bader_charge_e": 1.59}, "emptiest_Cu_site_before_it_was_emptied": {"height_A": 2.15, "neighbours_A": {"Cu": [2.44, 2.44, 2.45, 2.49, 2.49, 2.51, 2.51, 2.53, 2.53, 2.53, 2.53]}, "next_atom_beyond_those_A": 3.38, "Voronoi_volume_A3": 11.5}, "nearest_atom_to_that_site_now_A": 2.34, "Mg_to_that_A": 4.96, "over_the_lowest_form_eV": {"r²SCAN": 0.06}}, {"form": "D", "Mg": {"height_A": 1.96, "neighbours_A": {"Cu": [2.66, 2.67, 2.67, 2.68, 2.68, 2.68, 2.71, 2.85, 2.87, 2.89, 2.9, 2.91, 3.34, 3.36, 3.38]}, "next_atom_beyond_those_A": 3.89, "Voronoi_volume_A3": 16.1, "from_the_nearest_Cu_site_A": 0.37, "Bader_charge_e": 1.59}, "emptiest_Cu_site_before_it_was_emptied": {"height_A": 2.01, "neighbours_A": {"Cu": [2.53, 2.53, 2.62, 2.64, 2.65, 2.65, 2.65, 2.65, 2.66, 2.66, 2.68, 2.68, 2.74]}, "next_atom_beyond_those_A": 3.64, "Voronoi_volume_A3": 12.6}, "nearest_atom_to_that_site_now_A": 2.16, "Mg_to_that_A": 2.16, "over_the_lowest_form_eV": {"r²SCAN": 0.09}}, {"form": "E", "Mg": {"height_A": 2.0, "neighbours_A": {"Cu": [2.6, 2.61, 2.66, 2.69, 2.7, 2.71, 2.71, 2.72, 2.72, 2.73, 2.73, 2.73, 2.74]}, "next_atom_beyond_those_A": 3.58, "Voronoi_volume_A3": 13.5, "from_the_nearest_Cu_site_A": 0.04, "Bader_charge_e": 1.6}, "emptiest_Cu_site_before_it_was_emptied": {"height_A": 1.02, "neighbours_A": {"Cu": [2.43, 2.43, 2.44, 2.5, 2.5, 2.53, 2.53, 2.62, 2.62, 2.65, 2.65, 2.68]}, "next_atom_beyond_those_A": 3.46, "Voronoi_volume_A3": 11.6}, "nearest_atom_to_that_site_now_A": 2.32, "Mg_to_that_A": 4.42, "over_the_lowest_form_eV": {"r²SCAN": 0.17}}, {"form": "F", "Mg": {"height_A": 0.95, "neighbours_A": {"Cu": [2.47, 2.48, 2.52, 2.55, 2.55, 2.63, 2.63, 2.64, 2.65, 2.77, 2.82]}, "next_atom_beyond_those_A": 3.31, "Voronoi_volume_A3": 13.5, "from_the_nearest_Cu_site_A": 0.17, "Bader_charge_e": 1.58}, "emptiest_Cu_site_before_it_was_emptied": {"height_A": 0.04, "neighbours_A": {"Cu": [2.43, 2.43, 2.47, 2.47, 2.53, 2.53, 2.53, 2.53, 2.62, 2.62, 2.65, 2.65]}, "next_atom_beyond_those_A": 3.39, "Voronoi_volume_A3": 11.5}, "nearest_atom_to_that_site_now_A": 2.32, "Mg_to_that_A": 2.46, "over_the_lowest_form_eV": {"r²SCAN": 0.58}}, {"form": "G", "Mg": {"height_A": 0.03, "neighbours_A": {"Cu": [2.46, 2.47, 2.52, 2.55, 2.56, 2.59, 2.6, 2.62, 2.63, 2.81, 2.83, 3.08]}, "next_atom_beyond_those_A": 3.47, "Voronoi_volume_A3": 13.4, "from_the_nearest_Cu_site_A": 0.21, "Bader_charge_e": 1.58}, "emptiest_Cu_site_before_it_was_emptied": {"height_A": 1.02, "neighbours_A": {"Cu": [2.43, 2.43, 2.44, 2.5, 2.5, 2.53, 2.53, 2.62, 2.62, 2.65, 2.65, 2.68]}, "next_atom_beyond_those_A": 3.46, "Voronoi_volume_A3": 11.6}, "nearest_atom_to_that_site_now_A": 2.3, "Mg_to_that_A": 2.42, "over_the_lowest_form_eV": {"r²SCAN": 0.58}}, {"form": "H", "Mg": {"height_A": 0.07, "neighbours_A": {"Cu": [2.48, 2.48, 2.54, 2.54, 2.56, 2.57, 2.6, 2.6, 2.69, 2.7, 2.7, 2.71]}, "next_atom_beyond_those_A": 3.32, "Voronoi_volume_A3": 12.3, "from_the_nearest_Cu_site_A": 0.03, "Bader_charge_e": 1.58}, "emptiest_Cu_site_before_it_was_emptied": {"height_A": 1.02, "neighbours_A": {"Cu": [2.43, 2.43, 2.44, 2.5, 2.5, 2.53, 2.53, 2.62, 2.62, 2.65, 2.65, 2.68]}, "next_atom_beyond_those_A": 3.46, "Voronoi_volume_A3": 11.6}, "nearest_atom_to_that_site_now_A": 2.32, "Mg_to_that_A": 4.43, "over_the_lowest_form_eV": {"r²SCAN": 0.66}}], "main_hops": [{"hop": 1, "between_forms": ["D", "D"], "atoms_that_move_A": [["Mg", 1.79]], "Mg_at_the_top": {"height_A": 1.91, "neighbours_A": {"Cu": [2.54, 2.56, 2.6, 2.6, 2.87, 2.87, 2.87, 2.88, 2.88, 2.88]}, "next_atom_beyond_those_A": 3.41, "Voronoi_volume_A3": 17.0, "Bader_charge_e": 1.59}, "top_over_its_two_ends_eV": {"r²SCAN": [0.1, 0.1]}, "top_over_the_lowest_form_eV": {"r²SCAN": 0.19}}, {"hop": 2, "between_forms": ["E", "one that isn't listed"], "atoms_that_move_A": [["Cu", 2.17]], "Cu_at_the_top": {"height_A": 1.46, "neighbours_A": {"Cu": [2.38, 2.39, 2.39, 2.39]}, "next_atom_beyond_those_A": 2.64, "Voronoi_volume_A3": 14.2, "Bader_charge_e": 0.08}, "top_over_the_lowest_form_eV": {"r²SCAN": 0.56}}, {"hop": 3, "between_forms": ["E", "D"], "atoms_that_move_A": [["Cu", 2.66]], "Cu_at_the_top": {"height_A": 1.55, "neighbours_A": {"Cu": [2.33, 2.36, 2.39, 2.5, 2.6, 2.63, 2.68, 2.79]}, "next_atom_beyond_those_A": 3.07, "Voronoi_volume_A3": 14.7, "Bader_charge_e": -0.0}, "top_over_its_two_ends_eV": {"r²SCAN": [0.39, 0.47]}, "top_over_the_lowest_form_eV": {"r²SCAN": 0.56}}, {"hop": 4, "between_forms": ["F", "G"], "atoms_that_move_A": [["Mg", 2.26]], "Mg_at_the_top": {"height_A": 0.52, "neighbours_A": {"Cu": [2.38, 2.42, 2.42, 2.5, 2.56, 2.67, 2.73, 2.75]}, "next_atom_beyond_those_A": 3.02, "Voronoi_volume_A3": 14.7, "Bader_charge_e": 1.58}, "top_over_its_two_ends_eV": {"r²SCAN": [0.31, 0.31]}, "top_over_the_lowest_form_eV": {"r²SCAN": 0.88}}, {"hop": 5, "between_forms": ["H", "one that isn't listed"], "atoms_that_move_A": [["Cu", 2.21]], "Cu_at_the_top": {"height_A": 1.5, "neighbours_A": {"Cu": [2.38, 2.38, 2.38, 2.39, 2.57, 2.6, 2.76, 2.76, 2.84]}, "next_atom_beyond_those_A": 3.14, "Voronoi_volume_A3": 14.2, "Bader_charge_e": 0.07}, "top_over_the_lowest_form_eV": {"r²SCAN": 1.05}}, {"hop": 6, "between_forms": ["H", "G"], "atoms_that_move_A": [["Cu", 2.44]], "Cu_at_the_top": {"height_A": 0.86, "neighbours_A": {"Cu": [2.3, 2.36, 2.36, 2.5, 2.56, 2.64, 2.75, 2.81]}, "next_atom_beyond_those_A": 3.09, "Voronoi_volume_A3": 14.4, "Bader_charge_e": 0.04}, "top_over_its_two_ends_eV": {"r²SCAN": [0.45, 0.52]}, "top_over_the_lowest_form_eV": {"r²SCAN": 1.1}}, {"hop": 7, "between_forms": ["one that isn't listed", "one that isn't listed"], "atoms_that_move_A": [["Cu", 2.3]], "Cu_at_the_top": {"height_A": 1.38, "neighbours_A": {"Cu": [2.27, 2.34, 2.43, 2.59, 2.68, 2.86], "Mg": [2.8]}, "next_atom_beyond_those_A": 2.93, "Voronoi_volume_A3": 14.8, "Bader_charge_e": 0.02}, "top_over_the_lowest_form_eV": {"r²SCAN": 1.11}}], "lowest_route_along_[1-10]": {"hops_in_a_repeat": 8, "repeat_A": {"[1-10]": 2.53, "[22-1]": 0.0}, "highest_hop": 3, "migration_barrier_eV": {"r²SCAN": 0.56, "PBEsol": 0.59, "RPBE": 0.49}}, "lowest_route_along_[22-1]": {"hops_in_a_repeat": 36, "repeat_A": {"[1-10]": 2.53, "[22-1]": 10.73}, "highest_hop": 7, "migration_barrier_eV": {"r²SCAN": 1.11, "PBEsol": 1.12, "RPBE": 0.95}}}, {"defect": "Mg as an interstitial, or on a site beside an interstitial Cu atom", "searched": {"PET-MAD": {"starts": 168, "forms": 47, "paths": 429}, "r²SCAN": {"forms": 11, "paths": 11, "further_tops_looked_at": 7}}, "forms": [{"form": "A", "Mg": {"height_A": 1.94, "neighbours_A": {"Cu": [2.55, 2.58, 2.62, 2.66, 2.7, 2.73, 2.74, 2.76, 2.77, 2.8, 2.8, 2.87, 2.87]}, "next_atom_beyond_those_A": 3.53, "Voronoi_volume_A3": 13.9, "from_the_nearest_Cu_site_A": 0.08, "Bader_charge_e": 1.59}, "Cu_atom_farthest_off_a_site": {"height_A": 0.48, "neighbours_A": {"Cu": [2.18, 2.27, 2.28, 2.4, 2.41, 2.46, 2.52, 2.54, 2.63, 2.63]}, "next_atom_beyond_those_A": 2.9, "Voronoi_volume_A3": 10.7, "from_the_nearest_Cu_site_A": 1.14}, "Mg_to_that_A": 5.05, "host_atoms_well_off_their_sites": 2, "over_the_lowest_form_eV": {"r²SCAN": 0.0}}, {"form": "B", "Mg": {"height_A": 2.16, "neighbours_A": {"Cu": [2.38, 2.51, 2.55, 2.57, 2.65, 2.66, 2.71, 2.8, 2.81, 2.86, 2.9, 2.92, 2.95]}, "next_atom_beyond_those_A": 3.25, "Voronoi_volume_A3": 13.4, "from_the_nearest_Cu_site_A": 0.37, "Bader_charge_e": 1.59}, "Cu_atom_farthest_off_a_site": {"height_A": 0.47, "neighbours_A": {"Cu": [2.18, 2.26, 2.28, 2.4, 2.42, 2.46, 2.48, 2.56, 2.57, 2.71]}, "next_atom_beyond_those_A": 2.9, "Voronoi_volume_A3": 10.6, "from_the_nearest_Cu_site_A": 1.15}, "Mg_to_that_A": 3.88, "host_atoms_well_off_their_sites": 2, "over_the_lowest_form_eV": {"r²SCAN": 0.3}}, {"form": "C", "Mg": {"height_A": 1.22, "neighbours_A": {"Cu": [2.36, 2.46, 2.47, 2.48, 2.52, 2.52, 2.58, 2.62, 2.73, 2.78, 2.95, 2.97]}, "next_atom_beyond_those_A": 3.09, "Voronoi_volume_A3": 12.3, "from_the_nearest_Cu_site_A": 0.52, "Bader_charge_e": 1.58}, "Cu_atom_farthest_off_a_site": {"height_A": 0.83, "neighbours_A": {"Cu": [2.18, 2.23, 2.26, 2.34, 2.38, 2.52, 2.55, 2.59, 2.63]}, "next_atom_beyond_those_A": 2.83, "Voronoi_volume_A3": 10.7, "from_the_nearest_Cu_site_A": 1.11}, "Mg_to_that_A": 4.07, "host_atoms_well_off_their_sites": 3, "over_the_lowest_form_eV": {"r²SCAN": 0.65}}], "main_hops": [{"hop": 1, "between_forms": ["A", "B"], "atoms_that_move_A": [["Cu", 2.29], ["Mg", 2.26], ["Cu", 1.98], ["Cu", 1.72], ["Cu", 0.95], ["Cu", 0.91]], "Mg_at_the_top": {"height_A": 1.93, "neighbours_A": {"Cu": [2.5, 2.5, 2.58, 2.63, 2.64, 2.71, 2.72, 2.74, 2.74, 2.98, 2.98, 3.03]}, "next_atom_beyond_those_A": 3.32, "Voronoi_volume_A3": 14.2, "Bader_charge_e": 1.58}, "top_over_its_two_ends_eV": {"r²SCAN": [0.46, 0.16]}, "top_over_the_lowest_form_eV": {"r²SCAN": 0.46}}, {"hop": 2, "between_forms": ["B", "B"], "atoms_that_move_A": [["Cu", 2.43], ["Cu", 1.32], ["Cu", 1.32]], "Cu_at_the_top": {"height_A": 0.62, "neighbours_A": {"Cu": [2.15, 2.3, 2.3, 2.31, 2.36, 2.55, 2.56, 2.57, 2.6, 2.79, 2.84]}, "next_atom_beyond_those_A": 3.28, "Voronoi_volume_A3": 10.7, "Bader_charge_e": -0.04}, "top_over_its_two_ends_eV": {"r²SCAN": [0.27, 0.27]}, "top_over_the_lowest_form_eV": {"r²SCAN": 0.57}}, {"hop": 3, "between_forms": ["one that isn't listed", "one that isn't listed"], "atoms_that_move_A": [["Cu", 2.6], ["Mg", 1.28], ["Cu", 1.22]], "Mg_at_the_top": {"height_A": 0.55, "neighbours_A": {"Cu": [2.29, 2.39, 2.39, 2.43, 2.45, 2.57, 2.6, 2.64, 2.66, 2.69, 2.86]}, "next_atom_beyond_those_A": 3.11, "Voronoi_volume_A3": 11.7, "Bader_charge_e": 1.56}, "top_over_the_lowest_form_eV": {"r²SCAN": 1.1}}, {"hop": 4, "between_forms": ["one that isn't listed", "one that isn't listed"], "atoms_that_move_A": [["Cu", 1.51], ["Cu", 1.09], ["Mg", 0.85]], "Mg_at_the_top": {"height_A": 0.68, "neighbours_A": {"Cu": [2.3, 2.38, 2.45, 2.47, 2.54, 2.55, 2.61, 2.66, 2.74, 2.81, 2.85]}, "next_atom_beyond_those_A": 3.01, "Voronoi_volume_A3": 12.1, "Bader_charge_e": 1.58}, "top_over_the_lowest_form_eV": {"r²SCAN": 1.11}}, {"hop": 5, "between_forms": ["one that isn't listed", "one that isn't listed"], "atoms_that_move_A": [["Cu", 2.54], ["Cu", 0.98], ["Mg", 0.92]], "Mg_at_the_top": {"height_A": 0.25, "neighbours_A": {"Cu": [2.38, 2.48, 2.49, 2.5, 2.51, 2.51, 2.54, 2.58, 2.6, 2.79, 2.8, 2.95]}, "next_atom_beyond_those_A": 3.27, "Voronoi_volume_A3": 12.0, "Bader_charge_e": 1.57}, "top_over_the_lowest_form_eV": {"r²SCAN": 1.14}}, {"hop": 6, "between_forms": ["C", "B"], "atoms_that_move_A": [["Cu", 2.18], ["Mg", 2.09], ["Cu", 1.78], ["Cu", 1.29], ["Cu", 0.93], ["Cu", 0.82]], "Mg_at_the_top": {"height_A": 1.57, "neighbours_A": {"Cu": [2.26, 2.31, 2.34, 2.5, 2.56, 2.64, 2.66, 2.67, 2.71, 2.75]}, "next_atom_beyond_those_A": 3.16, "Voronoi_volume_A3": 12.1, "Bader_charge_e": 1.55}, "top_over_its_two_ends_eV": {"r²SCAN": [0.54, 0.9]}, "top_over_the_lowest_form_eV": {"r²SCAN": 1.2}}], "lowest_route_along_[1-10]": {"hops_in_a_repeat": 4, "repeat_A": {"[1-10]": 2.53, "[22-1]": 0.0}, "highest_hop": 2, "migration_barrier_eV": {"r²SCAN": 0.57, "PBEsol": 0.59, "RPBE": 0.51}}, "lowest_route_along_[22-1]": {"hops_in_a_repeat": 16, "repeat_A": {"[1-10]": 2.53, "[22-1]": 10.73}, "highest_hop": 6, "migration_barrier_eV": {"r²SCAN": 1.2, "PBEsol": 1.2, "RPBE": 1.06}}}], "result": {"in the perfect crystal": {"carried_in_r²SCAN_by": "Mg in place of Cu, with one Cu vacancy", "activation_energy_eV": {"r²SCAN": 1.79, "PBEsol": 1.88, "RPBE": 1.54}}, "along [1-10]": {"carried_in_r²SCAN_by": "Mg in place of Cu, with one Cu vacancy", "activation_energy_eV": {"r²SCAN": 1.41, "PBEsol": 1.52, "RPBE": 1.22}}, "along [22-1]": {"carried_in_r²SCAN_by": "Mg in place of Cu, with one Cu vacancy", "activation_energy_eV": {"r²SCAN": 1.95, "PBEsol": 2.06, "RPBE": 1.68}}, "segregation_energy_eV_negative_if_bound": {"r²SCAN": -0.5, "PBEsol": -0.51, "RPBE": -0.43}, "easiest_top_over_the_lowest_state_in_the_perfect_crystal_eV": {"r²SCAN": 0.91, "PBEsol": 1.01, "RPBE": 0.79}, "easiest_direction_less_the_perfect_crystal_eV": {"r²SCAN": -0.38, "PBEsol": -0.35, "RPBE": -0.33}, "agreement": "The methods agree on the sign. In r²SCAN, PBEsol and RPBE the activation energy is lower along the boundary. They span 0.05 eV, or 13% of the largest.", "with_the_segregation_energy_counted": {"about": "That difference plus the segregation energy is the change in the activation energy of the flux of Mg, while it's dilute and in equilibrium with the perfect crystal. A strongly bound one soon fills its sites, and then gains less.", "easiest_direction_less_the_perfect_crystal_eV": {"r²SCAN": -0.88, "PBEsol": -0.87, "RPBE": -0.75}, "agreement": "The methods agree on the sign. In r²SCAN, PBEsol and RPBE that flux has a lower activation energy along the boundary. They span 0.13 eV, or 15% of the largest."}, "log10_rates": {"about": "The common logarithm of (kT/h) exp(−E/kT), per second, with that activation energy as E. The prefactor is assumed, and entropies and correlation are left out, so it may be off by a few powers of ten.", "at_100_C": {"easiest direction": {"r²SCAN": -6.2, "PBEsol": -7.6, "RPBE": -3.6, "spread": 4.0}, "perfect crystal": {"r²SCAN": -11.3, "PBEsol": -12.5, "RPBE": -7.9, "spread": 4.6}}, "at_400_C": {"easiest direction": {"r²SCAN": 2.6, "PBEsol": 1.8, "RPBE": 4.0, "spread": 2.2}, "perfect crystal": {"r²SCAN": -0.3, "PBEsol": -0.9, "RPBE": 1.6, "spread": 2.5}}}}, "structures": {"of": "Mg in place of Cu, with one Cu vacancy, at the boundary, relaxed in r²SCAN", "cell_A": [[10.1135, 0.0, 0.0], [5.0567, 10.727, 0.0], [0.0, 0.0, 22.9923]], "boundary_at_z_A": 11.5, "symbols": "Cu Cu Cu Cu Cu Cu Cu Cu Cu Cu Cu Cu Cu Cu Cu Cu Cu Cu Cu Cu Cu Cu Cu Cu Cu Cu Cu Cu Cu Cu Cu Cu Cu Cu Cu Cu Cu Cu Cu Cu Cu Cu Cu Cu Cu Cu Cu Cu Cu Cu Cu Cu Cu Cu Cu Cu Cu Cu Cu Cu Cu Cu Cu Cu Cu Cu Cu Cu Cu Cu Cu Cu Cu Cu Cu Cu Cu Cu Cu Cu Cu Cu Cu Cu Cu Cu Cu Cu Cu Cu Cu Cu Cu Cu Cu Cu Cu Cu Cu Cu Cu Cu Cu Cu Cu Cu Cu Cu Cu Cu Cu Cu Cu Cu Cu Cu Cu Cu Cu Cu Cu Cu Cu Cu Cu Cu Cu Cu Cu Cu Cu Cu Cu Cu Cu Cu Cu Cu Cu Cu Cu Cu Cu Cu Cu Cu Cu Cu Cu Cu Cu Cu Cu Cu Cu Cu Cu Cu Cu Cu Cu Cu Cu Cu Cu Cu Cu Cu Cu Cu Cu Cu Cu Cu Cu Cu Cu Cu Cu Cu Cu Cu Cu Cu Cu Cu Cu Cu Cu Cu Cu Cu Cu Cu Cu Cu Cu Cu Cu Cu Cu Cu Cu Cu Cu Cu Cu Cu Cu Cu Cu Cu Cu Cu Mg", "lowest_form_A": [[0.63, 7.99, 0.04], [0.63, 4.64, 0.6], [0.63, 0.58, 1.02], [1.9, 6.6, 1.58], [0.63, 1.24, 21.41], [1.9, 5.94, 21.98], [1.9, 10.0, 22.39], [1.9, 2.62, 22.96], [3.16, 7.99, 0.04], [3.16, 4.64, 0.6], [3.16, 0.58, 1.02], [4.42, 6.6, 1.58], [3.16, 1.24, 21.41], [4.42, 5.94, 21.98], [4.42, 10.0, 22.39], [4.42, 2.62, 22.96], [5.69, 7.99, 0.04], [5.69, 4.64, 0.6], [5.69, 0.58, 1.02], [6.95, 6.6, 1.58], [5.69, 1.24, 21.41], [6.95, 5.94, 21.98], [6.95, 10.0, 22.39], [6.95, 2.62, 22.96], [8.22, 7.99, 0.04], [8.22, 4.64, 0.6], [8.22, 0.58, 1.02], [9.48, 6.6, 1.58], [8.22, 1.24, 21.41], [9.48, 5.94, 21.98], [9.48, 10.0, 22.39], [9.48, 2.62, 22.96], [1.9, 9.21, 2.02], [0.63, 2.74, 2.15], [0.63, 5.03, 3.02], [1.9, 0.83, 3.16], [0.63, 7.46, 3.58], [1.9, 3.26, 4.22], [0.63, 9.76, 4.31], [1.9, 5.72, 5.04], [0.63, 1.4, 5.25], [1.9, 8.03, 5.75], [0.63, 3.94, 6.25], [1.89, 10.36, 6.45], [0.62, 6.31, 7.17], [1.9, 2.07, 7.28], [0.62, 8.64, 7.89], [1.91, 4.46, 8.34], [0.63, 0.29, 8.45], [0.64, 2.56, 9.37], [1.88, 9.54, 9.94], [0.64, 4.68, 10.54], [0.64, 0.65, 10.87], [0.63, 8.18, 11.53], [1.91, 2.64, 11.57], [1.91, 6.1, 12.12], [1.86, 10.26, 12.49], [0.64, 4.12, 13.07], [0.64, 1.52, 13.55], [1.9, 8.02, 13.66], [1.91, 5.7, 14.52], [0.64, 9.92, 14.66], [1.9, 3.27, 15.08], [0.63, 7.47, 15.72], [1.9, 0.98, 15.82], [0.63, 5.0, 16.53], [1.9, 9.32, 16.74], [0.64, 2.69, 17.25], [1.9, 6.78, 17.74], [0.63, 0.38, 17.95], [1.9, 4.4, 18.68], [0.63, 8.63, 18.77], [1.9, 2.11, 19.42], [0.63, 6.2, 19.83], [1.9, 10.4, 19.97], [1.9, 8.11, 20.85], [0.63, 3.85, 20.98], [4.42, 9.21, 2.01], [3.16, 2.74, 2.14], [3.16, 5.03, 3.02], [4.42, 0.83, 3.16], [3.16, 7.46, 3.58], [4.42, 3.26, 4.22], [3.16, 9.75, 4.31], [4.43, 5.72, 5.03], [3.16, 1.41, 5.25], [4.43, 8.03, 5.73], [3.17, 3.93, 6.25], [4.43, 10.35, 6.43], [3.19, 6.3, 7.17], [4.43, 2.09, 7.3], [3.17, 8.63, 7.88], [4.43, 4.49, 8.38], [3.17, 0.29, 8.45], [3.18, 2.56, 9.37], [4.52, 6.84, 9.5], [4.41, 9.44, 9.88], [3.18, 4.66, 10.55], [3.17, 0.65, 10.85], [3.16, 8.21, 11.54], [4.46, 2.56, 11.59], [4.42, 6.12, 12.06], [4.43, 10.19, 12.55], [3.18, 4.1, 13.06], [3.17, 1.51, 13.55], [4.44, 7.99, 13.66], [4.43, 5.69, 14.5], [3.16, 9.91, 14.66], [4.43, 3.28, 15.08], [3.17, 7.47, 15.72], [4.43, 0.98, 15.83], [3.17, 5.0, 16.54], [4.43, 9.32, 16.75], [3.16, 2.69, 17.25], [4.43, 6.77, 17.75], [3.16, 0.38, 17.96], [4.43, 4.4, 18.69], [3.16, 8.63, 18.77], [4.43, 2.11, 19.42], [3.16, 6.2, 19.83], [4.43, 10.4, 19.97], [4.42, 8.11, 20.85], [3.16, 3.85, 20.98], [6.95, 9.21, 2.01], [5.69, 2.74, 2.15], [5.69, 5.03, 3.02], [6.95, 0.83, 3.16], [5.69, 7.46, 3.57], [6.95, 3.26, 4.23], [5.69, 9.75, 4.3], [6.96, 5.72, 5.04], [5.69, 1.41, 5.25], [6.96, 8.02, 5.74], [5.69, 3.94, 6.26], [6.95, 10.33, 6.43], [5.7, 6.29, 7.19], [6.94, 2.09, 7.3], [5.7, 8.59, 7.9], [6.95, 4.49, 8.37], [5.68, 0.32, 8.5], [5.69, 2.52, 9.43], [6.96, 6.84, 9.51], [6.96, 9.44, 9.88], [5.7, 4.68, 10.54], [5.7, 8.15, 11.49], [6.94, 2.59, 11.58], [6.96, 6.11, 12.08], [6.98, 10.17, 12.54], [5.69, 4.11, 13.05], [5.7, 1.54, 13.6], [6.96, 7.99, 13.66], [6.96, 5.69, 14.5], [5.7, 9.9, 14.67], [6.96, 3.28, 15.08], [5.7, 7.46, 15.73], [6.96, 0.98, 15.83], [5.7, 5.0, 16.53], [6.96, 9.32, 16.75], [5.69, 2.69, 17.25], [6.96, 6.77, 17.75], [5.69, 0.38, 17.96], [6.96, 4.4, 18.68], [5.69, 8.63, 18.77], [6.95, 2.11, 19.42], [5.69, 6.2, 19.84], [6.95, 10.4, 19.97], [6.95, 8.11, 20.85], [5.69, 3.85, 20.98], [9.48, 9.21, 2.01], [8.22, 2.74, 2.15], [8.22, 5.03, 3.02], [9.48, 0.83, 3.16], [8.22, 7.46, 3.57], [9.48, 3.26, 4.23], [8.22, 9.75, 4.3], [9.48, 5.72, 5.04], [8.21, 1.41, 5.26], [9.48, 8.03, 5.74], [8.22, 3.94, 6.27], [9.48, 10.35, 6.44], [8.21, 6.3, 7.2], [9.48, 2.09, 7.28], [8.22, 8.59, 7.9], [9.5, 4.51, 8.37], [8.21, 0.32, 8.45], [8.21, 2.59, 9.38], [9.41, 6.85, 9.5], [9.5, 9.46, 9.9], [8.22, 4.73, 10.52], [8.25, 0.68, 10.86], [8.22, 8.15, 11.49], [9.49, 2.66, 11.57], [9.5, 6.12, 12.07], [9.53, 10.24, 12.49], [8.22, 4.12, 13.05], [8.22, 1.52, 13.54], [9.48, 8.02, 13.65], [9.49, 5.7, 14.49], [8.23, 9.91, 14.66], [9.49, 3.28, 15.07], [8.22, 7.46, 15.72], [9.49, 0.98, 15.82], [8.22, 5.01, 16.53], [9.49, 9.32, 16.75], [8.22, 2.69, 17.25], [9.48, 6.78, 17.74], [8.22, 0.38, 17.95], [9.48, 4.4, 18.68], [8.22, 8.63, 18.77], [9.48, 2.11, 19.42], [8.22, 6.2, 19.84], [9.48, 10.4, 19.97], [9.48, 8.11, 20.85], [8.22, 3.85, 20.98], [1.91, 6.86, 9.52]], "top_of_the_easiest_route_A": [[0.63, 7.99, 0.04], [0.63, 4.64, 0.6], [0.63, 0.58, 1.02], [1.9, 6.6, 1.58], [0.63, 1.24, 21.41], [1.9, 5.94, 21.98], [1.9, 10.0, 22.39], [1.9, 2.62, 22.96], [3.16, 7.99, 0.04], [3.16, 4.64, 0.6], [3.16, 0.58, 1.02], [4.42, 6.6, 1.58], [3.16, 1.24, 21.41], [4.42, 5.94, 21.98], [4.42, 10.0, 22.39], [4.42, 2.62, 22.96], [5.69, 7.99, 0.04], [5.69, 4.64, 0.6], [5.69, 0.58, 1.02], [6.95, 6.6, 1.58], [5.69, 1.24, 21.41], [6.95, 5.94, 21.98], [6.95, 10.0, 22.39], [6.95, 2.62, 22.96], [8.22, 7.99, 0.04], [8.22, 4.64, 0.6], [8.22, 0.58, 1.02], [9.48, 6.6, 1.58], [8.22, 1.24, 21.41], [9.48, 5.94, 21.98], [9.48, 10.0, 22.39], [9.48, 2.62, 22.96], [1.9, 9.22, 2.01], [0.62, 2.74, 2.14], [0.62, 5.03, 3.02], [1.9, 0.84, 3.16], [0.63, 7.48, 3.56], [1.88, 3.26, 4.2], [0.64, 9.77, 4.3], [1.88, 5.73, 5.0], [0.63, 1.42, 5.25], [1.91, 8.06, 5.72], [0.62, 3.96, 6.24], [1.89, 10.39, 6.44], [0.66, 6.32, 7.18], [1.89, 2.09, 7.28], [0.68, 8.64, 7.89], [1.89, 4.47, 8.34], [0.63, 0.31, 8.46], [0.61, 2.58, 9.37], [1.92, 9.49, 9.9], [0.66, 4.72, 10.52], [0.62, 0.67, 10.88], [0.66, 8.13, 11.5], [1.88, 2.64, 11.58], [1.9, 6.08, 12.12], [1.89, 10.19, 12.56], [0.63, 4.11, 13.08], [0.63, 1.51, 13.55], [1.9, 7.98, 13.69], [1.9, 5.68, 14.54], [0.63, 9.88, 14.68], [1.88, 3.24, 15.1], [0.63, 7.45, 15.74], [1.9, 0.95, 15.83], [0.62, 4.98, 16.55], [1.9, 9.31, 16.76], [0.63, 2.67, 17.26], [1.9, 6.76, 17.75], [0.63, 0.36, 17.96], [1.89, 4.39, 18.7], [0.63, 8.62, 18.78], [1.89, 2.1, 19.42], [0.63, 6.19, 19.84], [1.9, 10.39, 19.97], [1.89, 8.11, 20.85], [0.63, 3.85, 20.98], [4.43, 9.22, 2.01], [3.16, 2.75, 2.14], [3.16, 5.03, 3.02], [4.43, 0.84, 3.16], [3.17, 7.47, 3.57], [4.42, 3.27, 4.21], [3.17, 9.77, 4.3], [4.44, 5.73, 5.01], [3.16, 1.42, 5.25], [4.46, 8.05, 5.72], [3.14, 3.94, 6.2], [4.44, 10.38, 6.42], [3.17, 6.32, 7.06], [4.42, 2.11, 7.29], [3.21, 8.68, 7.8], [4.34, 4.48, 8.29], [3.16, 0.3, 8.45], [3.14, 2.54, 9.38], [5.24, 5.9, 9.95], [4.41, 9.44, 9.87], [3.23, 4.58, 10.6], [3.16, 0.65, 10.88], [3.18, 8.23, 11.61], [4.41, 2.61, 11.63], [4.35, 6.08, 12.16], [4.44, 10.18, 12.56], [3.15, 4.08, 13.11], [3.15, 1.48, 13.57], [4.46, 7.98, 13.69], [4.42, 5.67, 14.55], [3.17, 9.88, 14.68], [4.42, 3.24, 15.1], [3.17, 7.45, 15.74], [4.42, 0.95, 15.82], [3.16, 4.98, 16.56], [4.43, 9.31, 16.76], [3.16, 2.67, 17.26], [4.43, 6.76, 17.75], [3.16, 0.36, 17.96], [4.42, 4.39, 18.69], [3.16, 8.62, 18.77], [4.42, 2.1, 19.42], [3.16, 6.19, 19.84], [4.42, 10.39, 19.97], [4.42, 8.11, 20.85], [3.16, 3.85, 20.98], [6.96, 9.22, 2.01], [5.69, 2.75, 2.14], [5.69, 5.04, 3.02], [6.95, 0.85, 3.17], [5.7, 7.47, 3.56], [6.95, 3.28, 4.23], [5.7, 9.77, 4.29], [6.95, 5.74, 5.04], [5.69, 1.44, 5.26], [6.98, 8.04, 5.74], [5.68, 3.97, 6.26], [6.97, 10.36, 6.42], [5.68, 6.33, 7.22], [6.93, 2.14, 7.32], [5.74, 8.63, 7.89], [6.91, 4.58, 8.4], [5.69, 0.37, 8.48], [5.64, 2.74, 9.45], [7.22, 7.01, 9.41], [6.95, 9.47, 9.9], [5.7, 0.7, 10.88], [5.68, 8.08, 11.44], [6.95, 2.69, 11.58], [6.85, 6.02, 11.99], [6.95, 10.13, 12.53], [5.66, 4.1, 13.08], [5.69, 1.5, 13.56], [6.97, 7.94, 13.62], [6.95, 5.68, 14.48], [5.71, 9.88, 14.68], [6.95, 3.26, 15.07], [5.71, 7.45, 15.73], [6.95, 0.96, 15.82], [5.7, 4.98, 16.55], [6.96, 9.3, 16.76], [5.69, 2.67, 17.25], [6.96, 6.76, 17.76], [5.69, 0.36, 17.96], [6.95, 4.39, 18.69], [5.69, 8.62, 18.78], [6.95, 2.1, 19.42], [5.69, 6.19, 19.84], [6.95, 10.39, 19.97], [6.95, 8.11, 20.85], [5.69, 3.85, 20.98], [9.48, 9.22, 2.01], [8.22, 2.75, 2.15], [8.21, 5.04, 3.02], [9.48, 0.85, 3.16], [8.22, 7.47, 3.57], [9.47, 3.27, 4.23], [8.23, 9.76, 4.3], [9.47, 5.73, 5.04], [8.21, 1.43, 5.26], [9.51, 8.05, 5.73], [8.2, 3.97, 6.27], [9.5, 10.38, 6.44], [8.24, 6.33, 7.18], [9.47, 2.11, 7.29], [8.28, 8.64, 7.87], [9.48, 4.53, 8.36], [8.22, 0.34, 8.46], [8.18, 2.61, 9.38], [9.66, 6.86, 9.5], [9.51, 9.45, 9.89], [8.21, 4.76, 10.48], [8.23, 0.69, 10.89], [8.23, 8.1, 11.47], [9.47, 2.7, 11.55], [9.47, 6.09, 12.08], [9.48, 10.14, 12.53], [8.2, 4.14, 13.06], [8.22, 1.52, 13.55], [9.49, 7.97, 13.65], [9.49, 5.68, 14.51], [8.22, 9.86, 14.67], [9.47, 3.26, 15.07], [8.22, 7.45, 15.72], [9.49, 0.96, 15.82], [8.21, 4.99, 16.53], [9.48, 9.3, 16.76], [8.22, 2.68, 17.25], [9.48, 6.76, 17.75], [8.22, 0.37, 17.95], [9.48, 4.39, 18.69], [8.22, 8.62, 18.78], [9.48, 2.1, 19.42], [8.22, 6.19, 19.84], [9.48, 10.39, 19.97], [9.48, 8.11, 20.85], [8.22, 3.84, 20.98], [2.35, 6.84, 9.53]]}, "notes_on_the_results": {"doubts": ["For Mg as an interstitial, or on a site beside an interstitial Cu atom, at the boundary: in this narrow cell it can travel through its periodic image, by a closed row of displaced atoms or by leaving a part of itself behind, which is no lone defect's route. Such forms, and the hops whose proposed paths do so, were set aside. ", "For Mg as an interstitial, or on a site beside an interstitial Cu atom, at the boundary: the host can rebuild around it into a structure that is 0.28 eV lower in r²SCAN, at the relaxations' settings. That was set aside, so its forms here are only metastable, and a route through rebuilt ones might have a lower top.", "For Mg as an interstitial, or on a site beside an interstitial Cu atom, at the boundary: its highest hop along [22-1] moves 6 atoms at once, by 9.1 Å in all, in a cell only 10.1 Å wide, so its barrier may depend on that width."]}, "run_times": ["search for forms and paths on the learned potential PET-MAD, 22 runs (107 to 217 atoms): 2 to 4,138 s each on 8 vCPUs (AMD EPYC, AMD EPYC 9755).", "search for forms and paths on the learned potential PET-MAD, 3 runs (215 to 217 atoms): 1,095 to 7,788 s each on 16 vCPUs (AMD EPYC 9755).", "force constants on the learned potential PET-MAD, from which DFT's optimiser starts, 33 runs (215 to 217 atoms): 75 to 850 s each on 8 vCPUs (AMD EPYC 9755).", "r²SCAN relaxations of forms, paths and saddles in the DFT code, 36 runs (215 to 217 atoms): 12 to 177 s each on one H100.", "r²SCAN single point, with a search for lower electronic states, in the DFT code, 30 runs (107 to 217 atoms): 37 to 75 s each on one H100.", "PBEsol stresses of the perfect crystal, for its lattice, in the DFT code (1 atoms): 4 s on 16 vCPUs (AMD EPYC).", "PBEsol single point, with a search for lower electronic states, in the DFT code, 11 runs (215 to 217 atoms): 34 to 42 s each on one H100.", "RPBE stresses of the perfect crystal, for its lattice, in the DFT code (1 atoms): 5 s on 16 vCPUs (AMD EPYC).", "RPBE single point, with a search for lower electronic states, in the DFT code, 11 runs (215 to 217 atoms): 36 to 45 s each on one H100.", "r²SCAN single point, with a search for lower electronic states, in the DFT code (216 atoms): 57 s on one H200.", "PBEsol single point, with a search for lower electronic states, in the DFT code (216 atoms): 32 s on one H200.", "RPBE single point, with a search for lower electronic states, in the DFT code (216 atoms): 31 s on one H200.", "r²SCAN relaxations of forms, paths and saddles in the DFT code, 5 runs (107 to 108 atoms): 139 to 314 s each on 8 vCPUs (AMD EPYC, AMD EPYC 9755, Intel Xeon).", "PBEsol single point, with a search for lower electronic states, in the DFT code, 4 runs (107 to 108 atoms): 311 to 747 s each on 8 vCPUs (AMD EPYC, AMD EPYC 9755).", "RPBE single point, with a search for lower electronic states, in the DFT code, 4 runs (107 to 108 atoms): 339 to 674 s each on 8 vCPUs (AMD EPYC, AMD EPYC 9755).", "r²SCAN single point, with a search for lower electronic states, in the DFT code (108 atoms): 371 s on 16 vCPUs (AMD EPYC)."]}